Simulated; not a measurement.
{"material": "monolayer α-In₂Se₃ (octahedral In down) on ZrSiTe", "family": "contacts to monolayer semiconductors", "design": {"channel": "octa-down-In2Se3", "contact": "ZrSiTe", "face": null}, "system": "monolayer α-In₂Se₃ (octahedral In down) on ZrSiTe", "channel": "α-In₂Se₃ (octahedral In down)", "contact": "ZrSiTe", "contact_structure": "ZrSiS type", "contact_face": "(001)", "method": "One unstrained sheet on a slab of the contact, relaxed in r²SCAN+rVV10 by our DFT code, with 0.1 eV of Gaussian smearing, from a structure that the learned potential PET-MAD had chosen and relaxed. The free sheet's HSE06 band edges, with spin–orbit shifts from r²SCAN in VASP, are placed by the electrostatic potential at the sheet's innermost atoms. The values are the cells' weighted mean.", "check_against_measurements": {"summary": "Against published spectra of 18 monolayers on clean conductors (such as those of Bruix et al.), hole barriers were 0.20 eV off (root mean square, and 0.64 at worst), and the change from one channel to another 0.13 eV off, while three monolayer transistors' electron barriers (Xing et al. and Liu et al.) were 0.16 to 0.63 eV under the calculated ones. The change from one contact to another is much less sure: in those spectra it was 0.23 eV off, no better than predicting no change (0.20), and in devices, mostly of thicker flakes that were calculated as one sheet, it was 0.34 eV off against 0.42, a gain that rests on one laboratory's series, with only 5 of 14 large calculated changes measured at half their size or more. One more measured contact gave no result, as its relaxation didn't settle. A later comparison, with one spectrum each of MoSSe, WSSe, PtTe₂, phosphorene, arsenene and PbI₂ (such as that of Sakano et al.), was worse: their hole barriers were 0.38 eV off (0.73 for phosphorene), and a change of channel 0.41 eV, against 0.73 for predicting none. Beyond those, only the dichalcogenides of Mo and W, PtSe₂, InSe and GaSe were compared. The other properties, the metallic compounds and most of the other contacts weren't.", "properties": {"electron barrier": {"bar": "missed, with an error of 0.23 eV in a change of contact in spectra, against 0.20 for predicting no change, though it met the bar in devices and, over all the spectra, for a change of channel", "least_change_taken_as_resolved": "0.45 eV"}, "hole barrier": {"bar": "missed, with an error of 0.23 eV in a change of contact in spectra, against 0.20 for predicting no change, though it met the bar in devices and, over all the spectra, for a change of channel", "least_change_taken_as_resolved": "0.45 eV"}}, "failed": {"a barrier's change between two contacts, against spectra": "an error in a change of 0.23 eV, against a bar of 0.40 and 0.20 for predicting no change, though it beat that against devices"}}, "limits": "This is an ideal, clean and static contact to an undoped sheet, unlike a metal that is evaporated straight onto one. The free sheet's edges are moved rigidly, which leaves out the contact's screening of the gap and the mixing of their states. Barriers read from transistors can be far lower. Only pure Fe, Co and Ni have spin, and no charge density wave is looked for, though a contact's free top layer can relax into one. The sheet can shift one thin slab's work function by up to about 0.3 eV.", "notes": ["its edges are moved with the potential at its middle, so once carriers enter a band that lies on one side, the barriers can be off by about 0.3 eV"], "definitions": "The electron barrier is the sheet's conduction edge less the Fermi level, and the hole barrier the Fermi level less its valence edge. The spacing is between the two facing planes of atoms. The work of separation parts the two without letting either relax.", "free_sheet": {"structure": "α", "lattice_A": [4.028, 4.028], "ionisation_energy_eV": 6.893, "electron_affinity_eV": 5.355}, "values": {"electron_barrier_eV": -0.085, "hole_barrier_eV": 1.623, "work_function_of_slab_underside_eV": 4.922, "vacuum_level_change_on_adding_sheet_eV": -0.938, "rigid_work_of_separation_J_per_m2": 0.256, "spacing_between_outer_planes_A": 3.511}, "cells": [{"contact_thickness": "1 layer", "contact_strains": [0.0018, -0.036], "area_A2": 196.7, "weight": 0.504, "values": {"electron_barrier_eV": -0.099, "hole_barrier_eV": 1.637, "work_function_of_slab_underside_eV": 4.875, "vacuum_level_change_on_adding_sheet_eV": -0.899, "rigid_work_of_separation_J_per_m2": 0.262, "spacing_between_outer_planes_A": 3.513}, "largest_force_eV_per_A": 0.008, "structure_from_learned_potential": {"cell_A": [[-2.014, 10.465, 0.0], [-18.125, -3.488, 0.0], [0.0, 0.0, 31.379]], "symbols": ["Se", "In", "Se", "In", "Se", "Se", "In", "Se", "In", "Se", "Se", "In", "Se", "In", "Se", "Se", "In", "Se", "In", "Se", "Se", "In", "Se", "In", "Se", "Se", "In", "Se", "In", "Se", "Se", "In", "Se", "In", "Se", "Se", "In", "Se", "In", "Se", "Se", "In", "Se", "In", "Se", "Se", "In", "Se", "In", "Se", "Se", "In", "Se", "In", "Se", "Se", "In", "Se", "In", "Se", "Se", "In", "Se", "In", "Se", "Se", "In", "Se", "In", "Se", "Te", "Te", "Te", "Te", "Te", "Te", "Te", "Te", "Te", "Te", "Te", "Te", "Te", "Te", "Te", "Zr", "Zr", "Zr", "Zr", "Zr", "Zr", "Zr", "Zr", "Zr", "Zr", "Zr", "Zr", "Zr", "Zr", "Zr", "Si", "Si", "Si", "Si", "Si", "Si", "Si", "Si", "Si", "Si", "Si", "Si", "Si", "Si", "Si", "Si", "Si", "Si", "Si", "Si", "Si", "Si", "Si", "Si", "Si", "Si", "Si", "Si", "Si", "Si", "Zr", "Zr", "Zr", "Zr", "Zr", "Zr", "Zr", "Zr", "Zr", "Zr", "Zr", "Zr", "Zr", "Zr", "Zr", "Te", "Te", "Te", "Te", "Te", "Te", "Te", "Te", "Te", "Te", "Te", "Te", "Te", "Te", "Te"], "positions_A": [[-20.792, 7.02, 24.379], [-20.778, 9.341, 23.126], [-20.795, 9.341, 20.613], [-18.778, 8.165, 18.964], [-20.807, 7.013, 17.668], [-22.796, 10.496, 24.36], [-22.791, 12.826, 23.134], [-22.79, 12.822, 20.621], [-20.768, 11.659, 18.949], [-22.788, 10.537, 17.609], [-16.746, 7.017, 24.366], [-16.751, 9.338, 23.114], [-16.741, 9.328, 20.599], [-14.737, 8.143, 18.92], [-16.772, 6.964, 17.663], [-18.759, 10.495, 24.364], [-18.76, 12.825, 23.134], [-18.737, 12.797, 20.62], [-16.737, 11.627, 18.903], [-18.772, 10.476, 17.622], [-20.773, 13.981, 24.376], [-20.793, 16.316, 23.158], [-20.759, 16.314, 20.648], [-18.72, 15.117, 18.994], [-20.751, 14.0, 17.677], [-12.711, 7.015, 24.332], [-12.72, 9.334, 23.083], [-12.726, 9.342, 20.565], [-10.722, 8.178, 18.903], [-12.725, 6.973, 17.607], [-14.725, 10.499, 24.332], [-14.724, 12.821, 23.088], [-14.718, 12.803, 20.57], [-12.737, 11.65, 18.853], [-14.75, 10.448, 17.567], [-16.728, 13.98, 24.348], [-16.756, 16.312, 23.125], [-16.713, 16.301, 20.612], [-14.698, 15.118, 18.919], [-16.724, 13.96, 17.624], [-8.694, 7.011, 24.331], [-8.696, 9.338, 23.1], [-8.718, 9.364, 20.586], [-6.688, 8.21, 18.963], [-8.683, 7.044, 17.608], [-10.713, 10.505, 24.324], [-10.693, 12.822, 23.072], [-10.728, 12.84, 20.552], [-8.74, 11.696, 18.896], [-10.726, 10.492, 17.556], [-12.706, 13.982, 24.319], [-12.719, 16.31, 23.09], [-12.706, 16.314, 20.573], [-10.7, 15.165, 18.879], [-12.698, 13.981, 17.554], [-4.672, 7.009, 24.36], [-4.678, 9.341, 23.137], [-4.676, 9.368, 20.626], [-2.635, 8.183, 19.003], [-4.652, 7.07, 17.655], [-6.696, 10.51, 24.353], [-6.672, 12.827, 23.097], [-6.706, 12.85, 20.581], [-4.711, 11.694, 18.916], [-6.724, 10.526, 17.613], [-8.692, 13.984, 24.33], [-8.69, 16.312, 23.102], [-8.699, 16.325, 20.588], [-6.686, 15.182, 18.913], [-8.68, 14.023, 17.565], [-15.855, 4.195, 14.131], [-12.222, 4.889, 14.155], [-8.59, 5.569, 14.136], [-4.971, 6.258, 14.108], [-1.356, 6.972, 14.106], [-15.166, 0.709, 14.146], [-11.544, 1.404, 14.148], [-7.924, 2.083, 14.152], [-4.299, 2.774, 14.158], [-0.669, 3.484, 14.152], [-14.495, -2.777, 14.102], [-10.876, -2.083, 14.137], [-7.246, -1.404, 14.158], [-3.611, -0.714, 14.138], [0.015, -0.001, 14.099], [-13.692, 2.797, 12.722], [-10.07, 3.486, 12.722], [-6.447, 4.167, 12.717], [-2.821, 4.865, 12.715], [-17.319, 2.089, 12.72], [-13.019, -0.686, 12.714], [-9.396, -0.002, 12.722], [-5.773, 0.686, 12.726], [-2.148, 1.392, 12.722], [-16.644, -1.384, 12.712], [-14.362, 6.28, 12.717], [-10.74, 6.974, 12.726], [-7.116, 7.667, 12.719], [-3.492, 8.365, 12.708], [-17.988, 5.579, 12.706], [-14.031, 4.536, 10.564], [-10.406, 5.231, 10.567], [-6.782, 5.923, 10.565], [-3.157, 6.62, 10.561], [-17.656, 3.834, 10.561], [-13.359, 1.051, 10.564], [-9.735, 1.742, 10.566], [-6.11, 2.433, 10.565], [-2.485, 3.132, 10.562], [-16.985, 0.351, 10.561], [-12.687, -2.44, 10.563], [-9.063, -1.746, 10.567], [-5.439, -1.051, 10.566], [-1.814, -0.351, 10.562], [-16.313, -3.138, 10.559], [-15.506, 2.444, 10.584], [-11.881, 3.142, 10.585], [-8.258, 3.834, 10.584], [-4.634, 4.529, 10.582], [-1.008, 5.23, 10.582], [-14.834, -1.042, 10.581], [-11.209, -0.346, 10.583], [-7.586, 0.346, 10.586], [-3.962, 1.043, 10.586], [-0.336, 1.745, 10.582], [-16.177, 5.932, 10.58], [-12.552, 6.629, 10.584], [-8.929, 7.324, 10.585], [-5.305, 8.02, 10.581], [-1.679, 8.72, 10.578], [-15.843, 4.186, 8.438], [-12.218, 4.884, 8.438], [-8.593, 5.581, 8.438], [-4.968, 6.279, 8.438], [-1.343, 6.976, 8.438], [-15.172, 0.698, 8.438], [-11.546, 1.395, 8.438], [-7.921, 2.093, 8.438], [-4.296, 2.791, 8.438], [-0.671, 3.488, 8.438], [-14.5, -2.791, 8.438], [-10.875, -2.093, 8.438], [-7.25, -1.395, 8.438], [-3.625, -0.698, 8.438], [0.0, 0.0, 8.438], [-13.695, 2.791, 7.0], [-10.07, 3.488, 7.0], [-6.444, 4.186, 7.0], [-2.82, 4.884, 7.0], [-17.32, 2.093, 7.0], [-13.023, -0.698, 7.0], [-9.398, 0.0, 7.0], [-5.773, 0.698, 7.0], [-2.148, 1.395, 7.0], [-16.648, -1.395, 7.0], [-14.366, 6.279, 7.0], [-10.741, 6.976, 7.0], [-7.116, 7.674, 7.0], [-3.491, 8.372, 7.0], [-17.991, 5.581, 7.0]]}, "structure_after_dft": {"cell_A": [[-2.014, 10.465, 0.0], [-18.125, -3.488, 0.0], [0.0, 0.0, 31.379]], "symbols": ["Se", "In", "Se", "In", "Se", "Se", "In", "Se", "In", "Se", "Se", "In", "Se", "In", "Se", "Se", "In", "Se", "In", "Se", "Se", "In", "Se", "In", "Se", "Se", "In", "Se", "In", "Se", "Se", "In", "Se", "In", "Se", "Se", "In", "Se", "In", "Se", "Se", "In", "Se", "In", "Se", "Se", "In", "Se", "In", "Se", "Se", "In", "Se", "In", "Se", "Se", "In", "Se", "In", "Se", "Se", "In", "Se", "In", "Se", "Se", "In", "Se", "In", "Se", "Te", "Te", "Te", "Te", "Te", "Te", "Te", "Te", "Te", "Te", "Te", "Te", "Te", "Te", "Te", "Zr", "Zr", "Zr", "Zr", "Zr", "Zr", "Zr", "Zr", "Zr", "Zr", "Zr", "Zr", "Zr", "Zr", "Zr", "Si", "Si", "Si", "Si", "Si", "Si", "Si", "Si", "Si", "Si", "Si", "Si", "Si", "Si", "Si", "Si", "Si", "Si", "Si", "Si", "Si", "Si", "Si", "Si", "Si", "Si", "Si", "Si", "Si", "Si", "Zr", "Zr", "Zr", "Zr", "Zr", "Zr", "Zr", "Zr", "Zr", "Zr", "Zr", "Zr", "Zr", "Zr", "Zr", "Te", "Te", "Te", "Te", "Te", "Te", "Te", "Te", "Te", "Te", "Te", "Te", "Te", "Te", "Te"], "positions_A": [[-20.793, 7.016, 24.44], [-20.781, 9.338, 23.193], [-20.785, 9.347, 20.678], [-18.774, 8.171, 19.017], [-20.809, 7.027, 17.718], [-22.806, 10.496, 24.412], [-22.791, 12.828, 23.19], [-22.794, 12.828, 20.676], [-20.772, 11.669, 19.002], [-22.783, 10.54, 17.654], [-16.734, 7.013, 24.398], [-16.755, 9.33, 23.145], [-16.734, 9.326, 20.629], [-14.737, 8.139, 18.931], [-16.785, 6.963, 17.684], [-18.751, 10.493, 24.407], [-18.762, 12.82, 23.172], [-18.739, 12.8, 20.658], [-16.743, 11.626, 18.923], [-18.786, 10.476, 17.654], [-20.769, 13.976, 24.426], [-20.794, 16.313, 23.213], [-20.759, 16.316, 20.702], [-18.728, 15.12, 19.022], [-20.762, 14.006, 17.714], [-12.703, 7.016, 24.324], [-12.72, 9.332, 23.075], [-12.722, 9.336, 20.558], [-10.718, 8.172, 18.898], [-12.732, 6.969, 17.596], [-14.717, 10.5, 24.331], [-14.724, 12.817, 23.082], [-14.718, 12.798, 20.563], [-12.736, 11.644, 18.837], [-14.763, 10.441, 17.565], [-16.717, 13.977, 24.359], [-16.755, 16.308, 23.138], [-16.716, 16.295, 20.624], [-14.708, 15.112, 18.907], [-16.741, 13.954, 17.625], [-8.7, 7.015, 24.33], [-8.692, 9.342, 23.103], [-8.719, 9.361, 20.589], [-6.687, 8.215, 18.978], [-8.674, 7.049, 17.599], [-10.717, 10.511, 24.309], [-10.69, 12.824, 23.055], [-10.727, 12.831, 20.536], [-8.73, 11.696, 18.885], [-10.72, 10.485, 17.541], [-12.704, 13.983, 24.297], [-12.714, 16.312, 23.077], [-12.713, 16.306, 20.56], [-10.702, 15.163, 18.87], [-12.7, 13.98, 17.536], [-4.683, 7.007, 24.403], [-4.677, 9.344, 23.192], [-4.683, 9.364, 20.68], [-2.636, 8.197, 19.059], [-4.638, 7.082, 17.684], [-6.711, 10.512, 24.382], [-6.671, 12.83, 23.134], [-6.711, 12.851, 20.618], [-4.699, 11.704, 18.997], [-6.694, 10.539, 17.632], [-8.708, 13.987, 24.335], [-8.686, 16.319, 23.117], [-8.709, 16.325, 20.602], [-6.683, 15.192, 18.951], [-8.664, 14.034, 17.567], [-15.86, 4.2, 14.112], [-12.225, 4.891, 14.131], [-8.593, 5.569, 14.113], [-4.973, 6.262, 14.088], [-1.358, 6.974, 14.087], [-15.165, 0.71, 14.13], [-11.542, 1.404, 14.123], [-7.925, 2.087, 14.126], [-4.301, 2.778, 14.134], [-0.671, 3.487, 14.134], [-14.495, -2.774, 14.082], [-10.876, -2.079, 14.111], [-7.243, -1.4, 14.132], [-3.608, -0.712, 14.115], [0.016, -0.001, 14.086], [-13.694, 2.798, 12.71], [-10.071, 3.488, 12.706], [-6.447, 4.174, 12.701], [-2.822, 4.871, 12.701], [-17.32, 2.092, 12.706], [-13.021, -0.684, 12.699], [-9.397, 0.002, 12.706], [-5.774, 0.692, 12.711], [-2.148, 1.395, 12.707], [-16.646, -1.384, 12.7], [-14.365, 6.283, 12.702], [-10.741, 6.977, 12.71], [-7.117, 7.67, 12.703], [-3.492, 8.368, 12.691], [-17.991, 5.583, 12.69], [-14.03, 4.537, 10.546], [-10.406, 5.233, 10.547], [-6.781, 5.926, 10.545], [-3.156, 6.623, 10.542], [-17.656, 3.835, 10.542], [-13.359, 1.053, 10.545], [-9.734, 1.745, 10.546], [-6.109, 2.436, 10.546], [-2.484, 3.136, 10.544], [-16.984, 0.352, 10.544], [-12.687, -2.438, 10.544], [-9.062, -1.744, 10.547], [-5.437, -1.048, 10.547], [-1.812, -0.348, 10.543], [-16.312, -3.135, 10.541], [-15.507, 2.444, 10.574], [-11.883, 3.141, 10.574], [-8.259, 3.835, 10.572], [-4.634, 4.53, 10.571], [-1.008, 5.23, 10.572], [-14.834, -1.042, 10.571], [-11.209, -0.346, 10.572], [-7.585, 0.348, 10.574], [-3.961, 1.044, 10.575], [-0.335, 1.745, 10.572], [-16.177, 5.932, 10.569], [-12.552, 6.63, 10.573], [-8.929, 7.324, 10.574], [-5.305, 8.02, 10.57], [-1.679, 8.72, 10.567], [-15.843, 4.186, 8.415], [-12.218, 4.884, 8.415], [-8.593, 5.581, 8.415], [-4.968, 6.279, 8.415], [-1.343, 6.976, 8.415], [-15.172, 0.698, 8.415], [-11.546, 1.395, 8.415], [-7.921, 2.093, 8.415], [-4.296, 2.791, 8.415], [-0.671, 3.488, 8.415], [-14.5, -2.791, 8.415], [-10.875, -2.093, 8.415], [-7.25, -1.395, 8.415], [-3.625, -0.698, 8.415], [0.0, 0.0, 8.415], [-13.695, 2.791, 6.999], [-10.07, 3.488, 6.999], [-6.444, 4.186, 6.999], [-2.82, 4.884, 6.999], [-17.32, 2.093, 6.999], [-13.023, -0.698, 6.999], [-9.398, 0.0, 6.999], [-5.773, 0.698, 6.999], [-2.148, 1.395, 6.999], [-16.648, -1.395, 6.999], [-14.366, 6.279, 6.999], [-10.741, 6.976, 6.999], [-7.116, 7.674, 6.999], [-3.491, 8.372, 6.999], [-17.991, 5.581, 6.999]]}}, {"contact_thickness": "1 layer", "contact_strains": [0.037, -0.0022], "area_A2": 210.75, "weight": 0.496, "values": {"electron_barrier_eV": -0.071, "hole_barrier_eV": 1.609, "work_function_of_slab_underside_eV": 4.97, "vacuum_level_change_on_adding_sheet_eV": -0.977, "rigid_work_of_separation_J_per_m2": 0.25, "spacing_between_outer_planes_A": 3.509}, "largest_force_eV_per_A": 0.008, "structure_from_learned_potential": {"cell_A": [[-12.083, 0.0, 0.0], [6.042, -17.441, 0.0], [0.0, 0.0, 31.185]], "symbols": ["Se", "In", "Se", "In", "Se", "Se", "In", "Se", "In", "Se", "Se", "In", "Se", "In", "Se", "Se", "In", "Se", "In", "Se", "Se", "In", "Se", "In", "Se", "Se", "In", "Se", "In", "Se", "Se", "In", "Se", "In", "Se", "Se", "In", "Se", "In", "Se", "Se", "In", "Se", "In", "Se", "Se", "In", "Se", "In", "Se", "Se", "In", "Se", "In", "Se", "Se", "In", "Se", "In", "Se", "Se", "In", "Se", "In", "Se", "Se", "In", "Se", "In", "Se", "Se", "In", "Se", "In", "Se", "Te", "Te", "Te", "Te", "Te", "Te", "Te", "Te", "Te", "Te", "Te", "Te", "Te", "Te", "Te", "Zr", "Zr", "Zr", "Zr", "Zr", "Zr", "Zr", "Zr", "Zr", "Zr", "Zr", "Zr", "Zr", "Zr", "Zr", "Si", "Si", "Si", "Si", "Si", "Si", "Si", "Si", "Si", "Si", "Si", "Si", "Si", "Si", "Si", "Si", "Si", "Si", "Si", "Si", "Si", "Si", "Si", "Si", "Si", "Si", "Si", "Si", "Si", "Si", "Zr", "Zr", "Zr", "Zr", "Zr", "Zr", "Zr", "Zr", "Zr", "Zr", "Zr", "Zr", "Zr", "Zr", "Zr", "Te", "Te", "Te", "Te", "Te", "Te", "Te", "Te", "Te", "Te", "Te", "Te", "Te", "Te", "Te"], "positions_A": [[-5.092, -21.31, 24.184], [-5.098, -19.003, 22.908], [-5.097, -18.98, 20.394], [-3.102, -20.179, 18.71], [-5.144, -21.355, 17.482], [-7.109, -17.819, 24.123], [-7.097, -15.51, 22.849], [-7.116, -15.504, 20.333], [-5.122, -16.68, 18.652], [-7.159, -17.865, 17.407], [-9.114, -14.353, 24.085], [-9.109, -12.012, 22.876], [-9.1, -12.036, 20.361], [-7.079, -13.192, 18.66], [-9.116, -14.322, 17.35], [-11.132, -10.876, 24.12], [-11.137, -8.521, 22.941], [-11.104, -8.548, 20.431], [-9.052, -9.71, 18.756], [-11.071, -10.808, 17.392], [-1.062, -21.307, 24.141], [-1.06, -19.009, 22.852], [-1.088, -18.977, 20.336], [0.899, -20.141, 18.682], [-1.096, -21.364, 17.398], [-3.062, -17.821, 24.085], [-3.061, -15.52, 22.801], [-3.09, -15.496, 20.281], [-1.12, -16.657, 18.603], [-3.129, -17.885, 17.336], [-5.064, -14.354, 24.057], [-5.075, -12.025, 22.826], [-5.056, -12.03, 20.308], [-3.072, -13.176, 18.57], [-5.094, -14.371, 17.301], [-7.076, -10.879, 24.107], [-7.105, -8.533, 22.912], [-7.048, -8.547, 20.399], [-5.035, -9.702, 18.662], [-7.058, -10.856, 17.372], [-9.108, -7.377, 24.174], [-9.132, -5.047, 22.946], [-9.091, -5.039, 20.434], [-7.068, -6.226, 18.748], [-9.093, -7.379, 17.468], [2.94, -21.305, 24.171], [2.96, -18.997, 22.901], [2.917, -18.967, 20.389], [4.943, -20.153, 18.81], [2.944, -21.308, 17.451], [0.935, -17.817, 24.095], [0.964, -15.508, 22.827], [0.915, -15.495, 20.309], [2.916, -16.649, 18.669], [0.906, -17.826, 17.338], [-1.058, -14.348, 24.049], [-1.046, -12.015, 22.829], [-1.064, -12.02, 20.312], [0.949, -13.161, 18.651], [-1.048, -14.327, 17.282], [-3.064, -10.877, 24.084], [-3.073, -8.53, 22.895], [-3.052, -8.537, 20.381], [-1.024, -9.681, 18.698], [-3.018, -10.822, 17.317], [-5.083, -7.376, 24.146], [-5.097, -5.05, 22.916], [-5.089, -5.026, 20.403], [-3.07, -6.193, 18.765], [-5.053, -7.358, 17.401], [-1.075, -7.379, 24.18], [-1.078, -5.038, 22.974], [-1.064, -5.038, 20.464], [0.986, -6.22, 18.825], [-1.03, -7.322, 17.463], [-7.243, -2.32, 13.92], [-3.607, -1.173, 13.924], [0.013, -0.001, 13.894], [-6.043, -5.812, 13.928], [-2.404, -4.665, 13.9], [1.217, -3.484, 13.875], [-4.839, -9.307, 13.926], [-1.211, -8.152, 13.885], [2.406, -6.971, 13.883], [-3.628, -12.793, 13.918], [-0.007, -11.636, 13.902], [3.611, -10.462, 13.909], [-2.41, -16.274, 13.914], [1.214, -15.122, 13.925], [4.833, -13.955, 13.918], [-4.83, -3.492, 12.582], [-1.205, -2.33, 12.571], [-9.656, -1.159, 12.572], [-3.63, -6.984, 12.579], [-0.001, -5.818, 12.563], [-8.45, -4.649, 12.574], [-2.423, -10.474, 12.574], [1.205, -9.308, 12.57], [-7.249, -8.142, 12.581], [-1.208, -13.958, 12.577], [2.416, -12.796, 12.58], [-6.043, -11.631, 12.582], [0.007, -17.443, 12.583], [3.628, -16.283, 12.578], [-4.829, -15.116, 12.576], [-5.437, -1.745, 10.459], [-1.815, -0.582, 10.455], [-4.229, -16.858, 10.454], [-4.232, -5.234, 10.458], [-0.608, -4.069, 10.451], [-9.06, -2.906, 10.454], [-3.026, -8.723, 10.456], [0.602, -7.561, 10.45], [-7.854, -6.396, 10.456], [-1.816, -12.213, 10.454], [1.811, -11.051, 10.455], [-6.648, -9.884, 10.459], [-0.604, -15.7, 10.457], [3.019, -14.536, 10.458], [-5.44, -13.371, 10.457], [-6.642, -4.067, 10.467], [-3.022, -2.906, 10.466], [0.606, -1.741, 10.464], [-5.438, -7.558, 10.468], [-1.817, -6.396, 10.464], [1.816, -5.23, 10.463], [-4.232, -11.047, 10.468], [-0.606, -9.886, 10.464], [3.022, -8.72, 10.466], [-3.02, -14.533, 10.467], [0.605, -13.373, 10.467], [4.229, -12.209, 10.469], [-7.849, -0.579, 10.467], [1.814, -16.859, 10.469], [5.438, -15.695, 10.467], [-7.25, -2.326, 8.352], [-3.625, -1.163, 8.352], [0.0, 0.0, 8.352], [-6.042, -5.814, 8.352], [-2.417, -4.651, 8.352], [1.208, -3.488, 8.352], [-4.833, -9.302, 8.352], [-1.208, -8.139, 8.352], [2.417, -6.976, 8.352], [-3.625, -12.79, 8.352], [0.0, -11.627, 8.352], [3.625, -10.465, 8.352], [-2.417, -16.278, 8.352], [1.208, -15.116, 8.352], [4.833, -13.953, 8.352], [-4.833, -3.488, 7.0], [-1.208, -2.326, 7.0], [-9.667, -1.163, 7.0], [-3.625, -6.976, 7.0], [0.0, -5.814, 7.0], [-8.458, -4.651, 7.0], [-2.417, -10.465, 7.0], [1.208, -9.302, 7.0], [-7.25, -8.139, 7.0], [-1.208, -13.953, 7.0], [2.417, -12.79, 7.0], [-6.042, -11.627, 7.0], [0.0, -17.441, 7.0], [3.625, -16.278, 7.0], [-4.833, -15.116, 7.0]]}, "structure_after_dft": {"cell_A": [[-12.083, 0.0, 0.0], [6.042, -17.441, 0.0], [0.0, 0.0, 31.185]], "symbols": ["Se", "In", "Se", "In", "Se", "Se", "In", "Se", "In", "Se", "Se", "In", "Se", "In", "Se", "Se", "In", "Se", "In", "Se", "Se", "In", "Se", "In", "Se", "Se", "In", "Se", "In", "Se", "Se", "In", "Se", "In", "Se", "Se", "In", "Se", "In", "Se", "Se", "In", "Se", "In", "Se", "Se", "In", "Se", "In", "Se", "Se", "In", "Se", "In", "Se", "Se", "In", "Se", "In", "Se", "Se", "In", "Se", "In", "Se", "Se", "In", "Se", "In", "Se", "Se", "In", "Se", "In", "Se", "Te", "Te", "Te", "Te", "Te", "Te", "Te", "Te", "Te", "Te", "Te", "Te", "Te", "Te", "Te", "Zr", "Zr", "Zr", "Zr", "Zr", "Zr", "Zr", "Zr", "Zr", "Zr", "Zr", "Zr", "Zr", "Zr", "Zr", "Si", "Si", "Si", "Si", "Si", "Si", "Si", "Si", "Si", "Si", "Si", "Si", "Si", "Si", "Si", "Si", "Si", "Si", "Si", "Si", "Si", "Si", "Si", "Si", "Si", "Si", "Si", "Si", "Si", "Si", "Zr", "Zr", "Zr", "Zr", "Zr", "Zr", "Zr", "Zr", "Zr", "Zr", "Zr", "Zr", "Zr", "Zr", "Zr", "Te", "Te", "Te", "Te", "Te", "Te", "Te", "Te", "Te", "Te", "Te", "Te", "Te", "Te", "Te"], "positions_A": [[-5.096, -21.301, 24.216], [-5.099, -19.004, 22.925], [-5.099, -18.974, 20.412], [-3.097, -20.174, 18.759], [-5.132, -21.361, 17.51], [-7.11, -17.812, 24.134], [-7.096, -15.517, 22.842], [-7.113, -15.502, 20.327], [-5.124, -16.679, 18.646], [-7.169, -17.874, 17.407], [-9.113, -14.358, 24.075], [-9.104, -12.017, 22.868], [-9.102, -12.042, 20.354], [-7.084, -13.186, 18.646], [-9.117, -14.328, 17.337], [-11.126, -10.889, 24.122], [-11.134, -8.522, 22.967], [-11.107, -8.558, 20.457], [-9.055, -9.706, 18.764], [-11.073, -10.79, 17.391], [-1.064, -21.301, 24.196], [-1.064, -19.012, 22.896], [-1.086, -18.965, 20.38], [0.906, -20.139, 18.747], [-1.091, -21.36, 17.447], [-3.071, -17.812, 24.104], [-3.059, -15.524, 22.801], [-3.091, -15.494, 20.282], [-1.116, -16.649, 18.606], [-3.129, -17.896, 17.348], [-5.066, -14.36, 24.05], [-5.067, -12.027, 22.833], [-5.065, -12.032, 20.316], [-3.074, -13.168, 18.579], [-5.092, -14.368, 17.294], [-7.076, -10.894, 24.113], [-7.097, -8.534, 22.946], [-7.059, -8.55, 20.435], [-5.039, -9.694, 18.697], [-7.051, -10.841, 17.375], [-9.107, -7.384, 24.207], [-9.129, -5.046, 22.995], [-9.096, -5.039, 20.484], [-7.07, -6.218, 18.802], [-9.087, -7.366, 17.497], [2.942, -21.3, 24.218], [2.954, -19.0, 22.933], [2.932, -18.969, 20.421], [4.948, -20.16, 18.817], [2.931, -21.309, 17.48], [0.933, -17.808, 24.121], [0.962, -15.515, 22.827], [0.917, -15.491, 20.312], [2.916, -16.651, 18.682], [0.903, -17.838, 17.356], [-1.059, -14.352, 24.048], [-1.043, -12.018, 22.833], [-1.063, -12.027, 20.317], [0.949, -13.156, 18.636], [-1.053, -14.319, 17.274], [-3.059, -10.888, 24.098], [-3.07, -8.529, 22.932], [-3.055, -8.542, 20.419], [-1.028, -9.676, 18.719], [-3.021, -10.806, 17.331], [-5.081, -7.383, 24.193], [-5.098, -5.049, 22.976], [-5.086, -5.028, 20.464], [-3.069, -6.193, 18.807], [-5.057, -7.346, 17.44], [-1.071, -7.381, 24.212], [-1.081, -5.036, 23.011], [-1.063, -5.041, 20.502], [0.984, -6.222, 18.862], [-1.032, -7.31, 17.486], [-7.242, -2.313, 13.903], [-3.602, -1.172, 13.906], [0.021, 0.006, 13.877], [-6.046, -5.808, 13.909], [-2.4, -4.666, 13.881], [1.218, -3.479, 13.854], [-4.846, -9.305, 13.91], [-1.215, -8.156, 13.866], [2.4, -6.966, 13.862], [-3.629, -12.791, 13.901], [-0.015, -11.638, 13.88], [3.6, -10.457, 13.891], [-2.41, -16.27, 13.896], [1.21, -15.122, 13.905], [4.833, -13.948, 13.901], [-4.83, -3.488, 12.568], [-1.203, -2.326, 12.557], [-9.656, -1.156, 12.555], [-3.632, -6.982, 12.563], [-0.002, -5.816, 12.548], [-8.452, -4.644, 12.558], [-2.427, -10.471, 12.559], [1.2, -9.304, 12.553], [-7.252, -8.137, 12.565], [-1.211, -13.955, 12.561], [2.412, -12.792, 12.565], [-6.046, -11.627, 12.568], [0.005, -17.439, 12.567], [3.628, -16.278, 12.568], [-4.829, -15.112, 12.561], [-5.434, -1.744, 10.44], [-1.811, -0.58, 10.437], [-4.227, -16.856, 10.435], [-4.23, -5.233, 10.439], [-0.604, -4.068, 10.432], [-9.059, -2.904, 10.434], [-3.025, -8.722, 10.436], [0.602, -7.56, 10.431], [-7.853, -6.395, 10.437], [-1.815, -12.211, 10.435], [1.811, -11.049, 10.435], [-6.648, -9.883, 10.44], [-0.602, -15.698, 10.438], [3.021, -14.535, 10.439], [-5.439, -13.369, 10.438], [-6.641, -4.068, 10.453], [-3.019, -2.907, 10.453], [0.609, -1.742, 10.449], [-5.441, -7.558, 10.454], [-1.817, -6.398, 10.45], [1.815, -5.231, 10.448], [-4.236, -11.048, 10.453], [-0.61, -9.886, 10.449], [3.019, -8.72, 10.451], [-3.021, -14.534, 10.452], [0.604, -13.373, 10.453], [4.227, -12.209, 10.455], [-7.847, -0.579, 10.452], [1.816, -16.86, 10.456], [5.438, -15.696, 10.454], [-7.25, -2.326, 8.328], [-3.625, -1.163, 8.328], [0.0, 0.0, 8.328], [-6.042, -5.814, 8.328], [-2.417, -4.651, 8.328], [1.208, -3.488, 8.328], [-4.833, -9.302, 8.328], [-1.208, -8.139, 8.328], [2.417, -6.976, 8.328], [-3.625, -12.79, 8.328], [0.0, -11.627, 8.328], [3.625, -10.465, 8.328], [-2.417, -16.278, 8.328], [1.208, -15.116, 8.328], [4.833, -13.953, 8.328], [-4.833, -3.488, 6.993], [-1.208, -2.326, 6.993], [-9.667, -1.163, 6.993], [-3.625, -6.976, 6.993], [0.0, -5.814, 6.993], [-8.458, -4.651, 6.993], [-2.417, -10.465, 6.993], [1.208, -9.302, 6.993], [-7.25, -8.139, 6.993], [-1.208, -13.953, 6.993], [2.417, -12.79, 6.993], [-6.042, -11.627, 6.993], [0.0, -17.441, 6.993], [3.625, -16.278, 6.993], [-4.833, -15.116, 6.993]]}}], "notes_on_the_results": {"notes": ["the sheet is polar, so its ionisation energy and affinity are those of the side that faces the contact; on the free sheet's far side the vacuum level differs from that side's by −1.36 eV, in r²SCAN", "in the slab's own method the sheet's conduction edge lies at −0.22 eV from the Fermi level, so with 0.1 eV of smearing electrons enter that band and hold the Fermi level there; the electron barrier uses HSE06's edge with its spin–orbit shift, which lies at +0.13 eV from that one"]}, "run_times": ["starting structure from the learned potential PET-MAD, 2 runs (160 to 165 atoms): 44 to 67 s each on 16 vCPUs (AMD EPYC).", "r²SCAN+rVV10 relaxation in our DFT code, 2 runs (160 to 165 atoms): 1,453 to 2,121 s each on 60 vCPUs (AMD EPYC, Intel Xeon).", "r²SCAN+rVV10 single point in our DFT code, 2 runs (160 to 165 atoms): 347 to 529 s each on 60 vCPUs (AMD EPYC, Intel Xeon).", "r²SCAN+rVV10 single points on the whole and its two parts in our DFT code, 2 runs (160 to 165 atoms): 443 to 455 s each on 60 vCPUs (AMD EPYC)."]}